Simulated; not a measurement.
{"formula": "Li2Cr3PaN6", "space_group": "C2/m", "property": "electric field gradients and quadrupole couplings", "method": {"name": "r²SCAN", "program": "dft", "known_error": "In our tests on 74 crystals, none a known magnet or with a U, 83 quadrupole couplings lay typically 10% from the measured ones, but small ones can be far off, and in four salts with nearly degenerate d orbitals Fe's Mössbauer splittings were mostly 1.6 to 3 times too large."}, "notes": ["The gradients are for atoms at rest. Vzz is the tensor's principal value of largest size. A coupling is the size of eQVzz/h, for the isotope's tabulated quadrupole moment Q (Stone, IAEA, INDC(NDS)-0833, 2021). A site's number counts its element's sites in the structure's order.", "Spin–orbit coupling is left out, which can move the gradients at and beside Pa. In our tests it moved some heavy elements' by next to nothing, and Bi's in Bi₂Se₃ by over half.", "The remaining notes are on the crystal's structure and ground state.", "Few compounds of Pa have been made, so a missing competing phase is likelier than usual.", "DFT can miss strong correlation in the 5f bands of protactinium, so the real states at the Fermi level may be quite different.", "r²SCAN can give a metal moments that are too large, or that the real one lacks, and can choose the wrong order."], "caution": "Some of these results are doubtful; see the notes after them.", "values": {"sites": {"Li": {"Vzz_1e21_V_per_m2": -0.12, "asymmetry": 0.37, "isotope": "7Li", "quadrupole_coupling_size_MHz": 0.112, "highest_NQR_line_MHz": 0.057}, "Cr1": {"Vzz_1e21_V_per_m2": -2.84, "asymmetry": 0.35, "isotope": "53Cr", "quadrupole_coupling_size_MHz": 10.3, "highest_NQR_line_MHz": 5.26}, "Cr2": {"Vzz_1e21_V_per_m2": -3.03, "asymmetry": 0.78, "isotope": "53Cr", "quadrupole_coupling_size_MHz": 11.0, "highest_NQR_line_MHz": 6.03}, "Pa": {"Vzz_1e21_V_per_m2": null}, "N1": {"Vzz_1e21_V_per_m2": -1.92, "asymmetry": 0.2, "Vzz_axis": "along its bonds to Cr and Pa", "isotope": "14N", "quadrupole_coupling_size_MHz": 0.947, "highest_NQR_line_MHz": 0.758}, "N2": {"Vzz_1e21_V_per_m2": -2.0, "asymmetry": 0.64, "isotope": "14N", "quadrupole_coupling_size_MHz": 0.989, "highest_NQR_line_MHz": 0.899}}}, "structure": {"cell": {"a": 5.148, "b": 8.865, "c": 5.385, "beta": 106.97}, "sites": [["Li", "4g", 0, 0.1625, 0], ["Cr", "2c", 0, 0, 0.5], ["Cr", "4h", 0, 0.3188, 0.5], ["Pa", "2b", 0, 0.5, 0], ["N", "4i", 0.2653, 0, 0.2825], ["N", "8j", 0.2332, 0.1655, 0.7178]], "relaxed_in": "r²SCAN", "starting_structure": "a calculated one from the Alexandria database"}, "ground_state": {"method": "r²SCAN", "program": "dft", "energy_above_hull_meV_per_atom": 66, "magnetic_order": "ferrimagnetic", "kind_of_order_is_decided_in_this_method": false}, "notes_on_the_results": {"notes": ["In 10²¹ V/m², Vzz comes out as −46.8 (asymmetry 0.25) at Pa. That isn't given as a value, since the f shell may be partly filled, and this calculation can't be relied on for which of its orbitals are filled.", "By Löwdin's projections, N1's p orbital along the axis of Vzz holds 1.40 electrons, and the two across it 1.40 each on average; N2's p orbital along the axis of Vzz holds 1.41 electrons, and the two across it 1.38 each on average. These counts move charge from anions to cations, so they compare only between sites with like neighbours, and to about 0.03 electron. In our tests an imbalance of under 0.2 electron followed the gradient poorly.", "At Li, Cr1 and Cr2, a coarser mesh of k-points may change the gradient by up to a quarter, or by 0.04 × 10²¹ V/m² where it is small.", "The gradients are those of the magnetic state, whose order, uneven filling of the orbitals or slight distortion can give a site a gradient or an asymmetry that the structure's symmetry forbids. Where it makes a site's atoms differ, the largest is given. Vzz runs from −2.00 to −1.54 at N2 and from −3.03 to +2.08 at Cr2. An NQR line leaves out the hyperfine field of that order, which would split it.", "The remaining notes are on the crystal's structure and ground state.", "The magnetic order is undecided, since most of the net moment is that of Cr spins, alone or in chains or layers, on which the other spins' couplings largely cancel, and no order was obtained that differs only in that these alternate.", "In its magnetic order, a distortion shifts atoms by up to 0.05 Å, which is averaged out in the structure that is given.", "Without a U, r²SCAN may turn an insulating nitride with moments into a metal: in our tests HSE06 opened a gap of over 0.3 eV in 12 of 40 such metals."]}, "run_times": {"this_property": ["r²SCAN single point with electric field gradients, 2 runs (12 atoms, spin-polarised): 82 s (768 k-points) and 3.2 min (1,470 k-points) on 16 vCPUs (Intel Xeon).", "r²SCAN single point (12 atoms, 768 k-points, spin-polarised): 1.9 min on 16 vCPUs (Intel Xeon).", "Together these used 1.7 vCPU-hours."]}}